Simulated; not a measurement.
{"formula": "CrThO4(IO3)2", "space_group": "P2_12_12_1", "property": "band gap under pressure", "method": {"name": "r²SCAN, from cells of slightly less and more volume with the shape and atoms relaxed, at 0 K", "program": "dft", "known_error": "In our tests of r²SCAN on nine mostly stiff crystals without moments, the gap's dE/d ln V was on average 1.0 eV from the measured one and its dE/dP 7 meV per GPa, though a soft crystal's error per GPa can be many times that."}, "notes": ["The slopes leave out spin–orbit coupling, which can change them.", "The remaining notes are on the crystal's structure and ground state.", "In a chromate or an alkali metal's vanadate, the gap in r²SCAN can be too wide, as four were by 15 to 23% in our tests."], "values": {"gap_slope_with_pressure_meV_per_GPa": null, "gap_slope_with_log_volume_eV": null, "least_direct_gap_slope_with_log_volume_eV": null, "hydrostatic_bulk_modulus_GPa": null}, "structure": {"cell": {"a": 7.5, "b": 9.347, "c": 11.989}, "sites": [["Cr", "4a", 0.1906, 0.053, 0.1978], ["Th", "4a", 0.2174, 0.5221, 0.6747], ["I", "4a", 0.1482, 0.7605, 0.9553], ["I", "4a", 0.2178, 0.232, 0.9184], ["O", "4a", 0.0121, 0.6758, 0.5744], ["O", "4a", 0.0062, 0.9757, 0.245], ["O", "4a", 0.068, 0.3515, 0.5517], ["O", "4a", 0.0813, 0.6512, 0.0724], ["O", "4a", 0.1191, 0.634, 0.8407], ["O", "4a", 0.1449, 0.974, 0.7874], ["O", "4a", 0.1579, 0.2251, 0.1835], ["O", "4a", 0.178, 0.3942, 0.9957], ["O", "4a", 0.2171, 0.3095, 0.7808], ["O", "4a", 0.2411, 0.9893, 0.0763]], "relaxed_in": "r²SCAN", "starting_structure": "a calculated one from the Materials Project"}, "ground_state": {"method": "r²SCAN", "program": "dft", "energy_above_hull_meV_per_atom": 0, "band_gap_eV": 2.95, "band_gap_with_spin_orbit_eV": 2.93, "magnetic_order": "none"}, "notes_on_the_results": {"notes": ["Under pressure the cell's shape doesn't follow smoothly, so the numbers that follow may be far off, and don't count as results. With 2% less and more volume (steps of 0.02 in ln V), and the shape and atoms relaxed, the pressure changes by +0.84 and −0.46 GPa, which is a bulk modulus of 32.7 GPa. Each 1% of volume changes a by 0.83%, b by −0.05% and c by 0.22%. The r²SCAN gap changes by −27 meV when squeezed and by +22 meV when stretched, so dE/d ln V is 1.22 eV and dE/dP is −37.4 meV per GPa. The least direct gap changes by −41 meV when squeezed and by +31 meV when stretched. Those make no single slope. The squeezed side alone gives a dE/d ln V of 2.06 eV and the stretched side 1.57, and neither counts as a result."]}, "run_times": {"this_property": ["r²SCAN relaxation in a fixed cell, 8 runs (56 atoms, 48 k-points): from 2.6 min (5 steps) to 5.0 min (7 steps) on 16 vCPUs (Intel Xeon), summing to 29 min.", "r²SCAN single point with band energies, 3 runs (56 atoms, 12 k-points): from 40 s to 45 s (both of those: bands at 21 k-points) on 16 vCPUs (Intel Xeon), summing to 2.1 min.", "Together these used 8.3 vCPU-hours."]}}